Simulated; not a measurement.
{"formula": "Rb2Zr(IO3)6", "space_group": "R-3", "property": "spin–orbit splittings at the band edges", "method": {"name": "r²SCAN with spin–orbit coupling", "program": "dft", "known_error": "In our tests on 11 semiconductors with no atom heavier than tellurium, r²SCAN's split-off energies were typically 5% under the measured ones (in Carrier and Wei, arXiv:cond-mat/0403409), while its gaps are usually too narrow, and its spin splittings have had only one test against measurement (Sakano et al., arXiv:1205.3005)."}, "notes": ["The bands, and so the gap, were made self-consistent with spin–orbit coupling, with no atom moved.", "The crystal has an inversion, which with time reversal keeps every level twofold, so no band's spins are split.", "Coordinates of k are in the reciprocal axes of the conventional cell.", "The remaining notes are on the crystal's structure and ground state.", "The gap in r²SCAN is typically 20 to 30% too narrow, by our tests."], "values": {"r²SCAN_gap_without_the_coupling_eV": 3.85, "r²SCAN_gap_with_the_coupling_eV": 3.79, "valence_top_at": "Γ", "conduction_bottom_at": "near k = (0.08, 0.83, 0.5)", "valence_spin_splitting_meV": 0, "valence_spin_splitting_coefficient_α_eV_Å": 0, "conduction_spin_splitting_meV": 0, "conduction_spin_splitting_coefficient_α_eV_Å": 0}, "structure": {"cell": {"a": 11.63, "c": 11.599}, "sites": [["Rb", "6c", 0, 0, 0.3335], ["Zr", "3a", 0, 0, 0], ["I", "18f", 0.0137, 0.3954, 0.7807], ["O", "18f", 0.0434, 0.5781, 0.3564], ["O", "18f", 0.0463, 0.1586, 0.1104], ["O", "18f", 0.0681, 0.5478, 0.122]], "relaxed_in": "r²SCAN", "starting_structure": "a measured one from the Crystallography Open Database"}, "ground_state": {"method": "r²SCAN", "program": "dft", "energy_above_hull_meV_per_atom": 0, "magnetic_order": "none"}, "notes_on_the_results": {"notes": ["Without the coupling, the conduction edge at the zone-boundary point k = (0, 1, 0.5) has three levels within 161 meV. With it, the second pair of levels there lies 85 meV higher than the first, and the third 221 meV higher. The closest fit to one threefold level has a split-off energy of 144 meV, with the reverse of the coupling's sign in p orbitals. That doesn't count as a value, since the fit misses one of the levels by 26 meV.", "Without the coupling, the valence edge isn't a threefold level that lies clear of the other bands, so it gets no split-off energy."]}, "run_times": {"this_property": ["r²SCAN+SOC single point with band energies (27 atoms, 3×3×3 k-mesh, with a search for the band edges over many further k-points): 21 s on 16 vCPUs (AMD EPYC)."]}}